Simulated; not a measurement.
{"formula": "Sr3Ag2", "space_group": "P4/mbm", "property": "optical response and colour of a metal", "method": {"name": "r²SCAN", "program": "dft", "known_error": "In our tests on 21 metals, its reflectance near 633 nm missed the measured one by 4 percentage points in the median, but by 19 to 28 in copper, TiN and AuAl₂, and in an earlier test by 38 in VN."}, "notes": ["The spectrum is that of independent particles, without local fields or spin–orbit coupling. The free electrons' damping isn't calculated, but taken as 0.1 eV. The transitions between bands are smeared by 0.1 eV, and their lifetimes, which would smooth peaks and dips, are left out.", "A reflectance is a flat surface's at normal incidence, and the colour is that of its mirror reflection in daylight. They and ε are means over polarisations. The film is free-standing and has that mean ε, and the sunlight is AM1.5G. The sphere is far smaller than the wavelength, and a value for a range is a mean over photon energy.", "r²SCAN puts the filled d bands of Ag too high, so any transitions from them begin too low, in a true metal by some tenths of an eV.", "The lowest plasmon is taken as the first energy at which ε₁ rises through zero with an ε₂ under 2, or under 5 if that zero is sharp. The strongest peak of energy loss can lie far higher."], "caution": "The crystal's structure or ground state is in some doubt; see the notes after the results.", "values": {"unscreened_plasma_energy_of_free_electrons_eV": 2.64, "least_unscreened_plasma_energy_over_polarisations_eV": 2.51, "polarisation_of_plasmon_and_onset": "along c", "lowest_plasmon_eV": 4.27, "interband_onset_eV": null, "width_of_clear_window_above_plasmon_eV": 0.0, "reflectance_percent": {"450 nm": 61, "550 nm": 62, "633 nm": 65, "650 nm": 68}, "permittivity_at_633_nm": {"ε1": -8.0, "ε2": 7.8}, "interband_ε2": {"0.5 eV": 77, "0.75 eV": 50, "1 eV": 36, "1.25 eV": 23, "1.5 eV": 15, "2 eV": 7.6, "3 eV": 3.3, "5 eV": 2.4}, "plasmonic_quality_−ε1/ε2_at_633_nm": 1.0, "colour_CIELAB": {"L*": 83, "a*": 0, "b*": 1, "C*": 1}, "sunlight_absorbed_by_an_opaque_piece_percent": 32, "daylight_through_a_10_nm_film_percent": 46, "width_of_hyperbolic_range_eV": 0.0, "absorption_of_a_small_sphere_in_water_um2_per_um3": {"400 to 700 nm": 48, "700 to 1350 nm": 5.7}, "mean_interband_ε2_from_800_to_2500_nm": 38}, "structure": {"cell": {"a": 8.586, "c": 4.708}, "sites": [["Sr", "2a", 0, 0, 0], ["Sr", "4h", 0.1659, 0.6659, 0.5], ["Ag", "4g", 0.3805, 0.8805, 0]], "relaxed_in": "r²SCAN", "starting_structure": "a calculated one from the Open Quantum Materials Database"}, "ground_state": {"method": "r²SCAN", "program": "dft", "energy_above_hull_meV_per_atom": 9, "magnetic_order": "none"}, "notes_on_the_results": {"notes": ["The free electrons' plasma energy is 2.64 eV (2.5 across c and 2.9 along c). The plasmon is given for light polarised along c, where the crystal conducts best. With the transitions between bands, the lowest plasmon lies at 4.27 eV, where that polarisation's ε₁ rises through zero and ε₂, with the free electrons' part, is 1.3. By axis, the lowest plasmons are: 4.31 eV across c and 4.27 eV along c.", "Up to 8 eV, the mean ε₂ of the transitions between bands has a local peak of 2.9 at 5.8 eV. For light polarised along c, the ε₂ of the transitions between bands is already over 1 at 0.3 eV, the lowest energy that is looked at, so no onset is given. It is over 1 at the plasmon, so no clear window, in which it would stay under 1, opens there.", "At 633 nm, depending on the polarisation, it reflects 67% across c and 61% along c, a contrast of 6 points.", "Between 0.5 and 5 eV, a small sphere of it in water absorbs with its most prominent peak at 3.59 eV, where its cross-section for each volume is 164 μm² per μm³ and ε is −2.9 + 1.6i for the polarisation that absorbs most. The sphere's plasmon needs ε₁ near −3.5 and a small ε₂.", "From 5.75 eV to 6.00 eV, ε₁ is negative for one polarisation and positive for another. But to count as hyperbolic it has to be larger in size than ε₂ in both, and no such range is 0.05 eV wide. Within that stretch it comes nearest at 5.94 eV, where ε is −0.38 + 2.8i across c and 0.47 + 3.3i along c.", "The remaining notes are on the crystal's structure and ground state.", "The crystal lies 9 meV per atom above another structure of this formula, a measured one (COD 1509721) in space group R-3."]}, "run_times": {"this_property": ["r²SCAN single point with independent-particle optics (10 atoms, 225 k-points, 191 bands, k·p interpolation between the k-points): 2.1 min on 4 vCPUs (AMD EPYC)."]}}